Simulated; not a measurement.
{"material": "amorphous Zn₅₃In₄₇ oxide", "nominal_atomic_percent": {"In": 21.03, "O": 55.26, "Zn": 23.71}, "how_its_cells_were_made": "The learned potential PET-MAD-S 1.6 cooled 6 melts of about 98 atoms (starting temperature 2700 to 3400 K) at 60 to 75 K/ps, with its pressure corrected to DFT's, to 45% of their starting temperature, and then to 300 K in a few ps. VASP, in r²SCAN+rVV10 without spin, then relaxed each glass's atoms and volume at 0 K. Springs kept the hot anions from pairing. So fast a quench leaves more disorder than a real glass has, and the composition may really crystallise or unmix.", "cell": "Number 6 of 6. One cell's values scatter about the glass's.", "atoms_in_the_cell": {"In": 20, "O": 53, "Zn": 23}, "structure": {"method": "A learned potential's quench, last relaxed in r²SCAN+rVV10 by our DFT code.", "cubic_cell_side_angstrom": 10.723, "positions_angstrom": {"In": [[3.7, 2.38, 2.28], [1.11, 2.13, 4.37], [6.83, 9.58, 9.91], [2.23, 5.86, 2.32], [5.89, 1.48, 10.58], [6.49, 4.51, 2.62], [3.64, 7.52, 5.77], [4.12, 0.96, 7.35], [2.33, 0.9, 10.24], [4.67, 6.17, 10.59], [1.15, 7.86, 7.62], [8.09, 4.0, 10.29], [0.99, 5.32, 9.59], [7.88, 1.15, 7.78], [9.77, 4.77, 2.41], [8.75, 7.55, 4.24], [0.72, 5.49, 5.25], [0.03, 3.07, 7.49], [8.37, 1.79, 2.06], [3.02, 4.43, 7.57]], "O": [[4.33, 5.51, 6.1], [9.65, 4.57, 8.93], [9.83, 1.44, 8.43], [7.27, 0.67, 3.39], [1.54, 3.31, 8.86], [7.48, 9.86, 7.83], [1.05, 8.87, 2.35], [6.76, 2.99, 1.11], [0.1, 1.41, 6.0], [7.2, 4.46, 6.65], [1.71, 1.53, 1.43], [3.2, 7.22, 1.09], [0.69, 7.43, 9.76], [8.32, 5.37, 1.13], [5.15, 0.2, 5.71], [5.35, 3.08, 3.85], [10.15, 0.99, 3.22], [9.89, 4.3, 6.02], [5.66, 7.88, 5.48], [3.19, 5.35, 9.47], [0.21, 10.41, 0.02], [2.94, 9.65, 10.63], [5.16, 0.12, 8.95], [3.98, 2.09, 0.26], [7.98, 7.05, 7.15], [7.85, 1.67, 5.81], [4.75, 9.11, 3.16], [2.11, 3.73, 5.62], [8.32, 3.53, 3.36], [1.26, 5.76, 7.38], [7.66, 8.33, 2.6], [7.13, 6.04, 4.11], [10.67, 7.66, 5.75], [3.63, 4.41, 2.65], [2.28, 6.58, 4.28], [3.18, 8.06, 7.74], [4.49, 2.95, 7.39], [5.64, 10.22, 0.84], [8.35, 9.37, 5.24], [6.4, 5.22, 9.49], [10.28, 6.37, 3.56], [7.03, 2.53, 9.05], [5.51, 7.91, 9.61], [2.3, 0.51, 8.2], [0.74, 3.82, 3.23], [2.44, 9.21, 5.32], [5.8, 6.3, 1.66], [7.93, 0.53, 0.08], [9.65, 2.79, 0.68], [0.82, 5.07, 0.95], [10.46, 9.35, 8.03], [2.97, 1.29, 3.89], [8.26, 8.04, 10.16]], "Zn": [[8.85, 5.37, 7.36], [9.73, 1.11, 10.31], [6.0, 3.9, 8.04], [3.7, 10.28, 4.35], [1.59, 8.32, 0.54], [9.02, 8.68, 6.96], [5.86, 7.47, 3.38], [6.55, 9.92, 2.5], [8.2, 3.55, 5.26], [0.82, 3.15, 1.22], [1.12, 8.34, 4.18], [6.15, 1.6, 4.72], [3.86, 4.18, 4.69], [6.49, 9.49, 6.1], [10.01, 8.86, 9.94], [4.05, 9.09, 1.38], [6.33, 6.05, 5.95], [0.54, 0.24, 7.44], [3.99, 9.11, 9.07], [0.51, 10.66, 1.99], [7.07, 6.94, 8.83], [7.65, 7.15, 1.08], [8.98, 0.42, 4.68]]}}, "density": {"method": "The volume that VASP's r²SCAN+rVV10 gave after the learned potential's quench.", "known_error": "It was 4% from the measured density (root mean square) in 45 oxide glasses and dense films.", "g_per_cm3": 6.26}, "thermal_conductivity": {"method": "Calculated by the harmonic theory of Allen and Feldman, in r²SCAN+rVV10 without spin, by our plane-wave PAW DFT code. That relaxed the cell's atoms again at its volume, to 0.003 eV/Å, and found its force constants by perturbation theory, at 500 eV and Γ. They were interpolated to 4×4×4 wavevectors, with the long-ranged forces of the Born charges. A mode's diffusivity sums its couplings to the others by the heat flux, and we gave that sum's delta function a Gaussian's standard deviation of 0.95 meV, which is four spacings of the lower half of the modes. The modes have Bose–Einstein statistics, and the structure is frozen at every temperature. Anharmonicity, the long free paths of sound waves, any electrons' heat and a film's interfaces are left out.", "known_error": "It usually reads low, and it failed its check on films. For about 55 bulk oxide glasses at room temperature, it gave a median 0.8 of the measured value, and 0.65 to 1.1 for eight in ten. About a quarter of those were measured as diffusivities, which we multiplied by our own heat capacities. For 19 oxide and nitride films the median was 0.8 too, but that range was 0.5 to 1.6, and it predicted the changes between one laboratory's films no better than assuming none. In–Zn and In–Ga–Zn oxides read 0.45 to 0.75, and no oxide of Hf or Zr could be checked. Other temperatures are nearly unchecked, and the cold values can be much lower still, as Si₃N₄'s was at 100 K.", "at_300_k_w_per_m_k": 0.768, "along_x_y_and_z_at_300_k_w_per_m_k": [0.759, 0.785, 0.759], "by_temperature_w_per_m_k": {"100 K": 0.458, "150 K": 0.586, "200 K": 0.672, "250 K": 0.729, "300 K": 0.768, "400 K": 0.814, "500 K": 0.838, "600 K": 0.852}}, "dielectric_response": {"method": "Perturbation theory in r²SCAN+rVV10 by our DFT code, on a shifted 2×2×2 mesh, with the ions' part from the harmonic modes at Γ. One soft mode can dominate that part in a cell.", "known_error": "These weren't themselves checked against measurements. In 356 oxide cells both constants were a median 2% above those of a method in VASP, whose static constant erred by about 25% against measured oxides. That one was 1.6 to 1.8 times too high for five of nine films with much La or Zr, and only 0.4 to 0.6 of the four highest measured constants, those of Nb₂O₅, SrTa₂O₆, LaLuO₃ and a bismuth borate.", "electronic_dielectric_constant": 4.57, "static_dielectric_constant": 16.9, "mean_born_charges_e": {"In": 3.21, "O": -2.13, "Zn": 2.11}}, "run_times": ["r²SCAN+rVV10 relaxation, perturbation theory with a field and Allen–Feldman sums in our DFT code (96 atoms): 602 s on 16 vCPUs (AMD EPYC)."]}